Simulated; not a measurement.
{"material": "amorphous SiO₂/largely crystalline HfO₂ with an oxide layer of 50% B and 50% La", "family": "dipole layers between amorphous silica and largely crystalline hafnia", "design": {"dopant": "B", "codopant": "La", "share": 50}, "added_cations_1e14_per_cm2": {"B": 3.63, "La": 3.63}, "method": "Learned potentials made this structure. NEP89 quenched the two films, and PET-MAD relaxed them, and then, with every mass set to 25 u, melted the middle of the stack at 5000 K, held it at 3200 K for 4.5 ps, cooled it to 1400 K in 9 ps and then to 100 K, and relaxed it. r²SCAN at 500 eV (PAW, Γ point, dipole correction) then relaxed it for up to 12 steps, towards 0.12 eV/Å. Atoms tagged 0 stayed where the potentials put them, and those tagged 2 moved as one body. The undoped stacks' and crystalline oxides' values were calculated beforehand in the DFT code, with the same PAW files. A threshold shift is the vacuum step of a blank, which is the same stack with a layer of HfO₂, less this stack's.", "check_against_measurements": "This method missed its check: for six elements, differences between mean shifts were 0.32 V off, where 0.25 was allowed and predicting no change gives 0.44. That supports a large change's direction, and not its size. The other quantities are unchecked.", "limits": "There is no silicon channel, gate metal or fixed charge, and the layer was put at the interface by hand. The potentials have no explicit long-range electrostatics. PET-MAD's energies favour large dipoles more than r²SCAN's do, so it probably exaggerates differences between layers. The slab's free faces can set its gap. The melt's height is fixed by an assumed volume for each oxide, which the added thickness mostly repeats.", "note": "This is one small glass. Its step scatters from glass to glass by 0.6 to 1.2 V, depending on the layer, so only the mean of many is a prediction. A state's shares are as the DFT code divides it among the atoms, and another division would give other shares.", "zero_of_the_shifts": "The blank only adds HfO₂ to HfO₂, which should shift nothing, yet its vacuum step lies 0.26 ± 0.05 V from that of the stack with no layer, for an unknown cause. So the zero of these shifts is unsure by about that much, and those from the blank were mostly more negative than the measured ones.", "threshold_shift_of_all_cells_V": {"mean": -0.439, "standard_error": 0.071, "cells": 127, "mean_from_the_stack_with_no_layer": -0.179}, "r2SCAN": {"vacuum_step_hafnia_less_silica_eV": -1.625, "slab_gap_eV": 4.328, "highest_filled_state_shares": {"O": 0.96, "Si": 0.0, "Hf": 0.04, "La": 0.0, "B": 0.0}, "lowest_empty_state_shares": {"O": 0.39, "Si": 0.0, "Hf": 0.59, "La": 0.02, "B": 0.0}, "threshold_shift_V": -0.2, "largest_force_left_eV_per_angstrom": 0.054, "dopants": {"B": {"effective_coordination_number": 2.97, "oxygen_bond_angstrom": 1.376, "share_of_its_oxygens_on_Si": 0.33, "share_of_its_oxygens_on_Hf": 0.58}, "La": {"effective_coordination_number": 4.76, "oxygen_bond_angstrom": 2.393, "share_of_its_oxygens_on_Si": 0.29, "share_of_its_oxygens_on_Hf": 0.76}}, "Si_O_Si_bridges": 43, "oxygens_on_one_Si": 10, "O_O_bonds": 0}, "structure_from_the_learned_potentials": {"cell_angstrom": [10.5, 10.5, 29.0], "elements": "O Si O O O O O O Si Si O O O Si O O O Si O O Si O O O Si Si O Si Si Si Si O O O O O O Si Si O Si O Si O O O O O Si Si O O O Si O O O Si O O Si O Si O O Si Si O O O O O Hf O O O Hf O O O O O O O O O Hf O Hf O O O O O O O Hf O O O O O Hf O Hf O O O Hf O Hf Hf Hf O O O Hf O Hf Hf O O O Hf Hf O Hf O Hf O O Hf O O O Hf O Hf Hf Hf O Hf O O La La B B O B La La B O O O O O O O O O O O", "tags": "11000011000111110101000110110001100010001001010111000100100101010110100021211122221122221212212211122111121222221212111121122122212211111212211111111111111111111111", "positions_angstrom": [[2.106, 4.512, 13.578], [0.754, 1.192, 9.27], [7.84, 9.416, 5.624], [8.157, 5.403, 7.413], [1.144, 0.239, 5.87], [3.814, 4.537, 5.611], [6.244, 8.851, 10.286], [6.601, 0.96, 9.733], [5.002, 1.686, 6.146], [2.759, 5.348, 6.574], [5.724, 2.92, 5.4], [4.001, 1.696, 11.731], [4.235, 10.373, 9.744], [3.287, 0.315, 11.003], [7.534, 5.317, 11.473], [5.773, 7.066, 12.17], [7.448, 3.324, 8.921], [9.12, 5.206, 11.27], [1.737, 1.59, 7.992], [5.046, 8.752, 15.03], [8.158, 5.497, 5.785], [0.932, 2.723, 5.672], [3.029, 6.828, 5.992], [9.372, 5.038, 9.691], [9.698, 8.118, 11.654], [9.995, 9.21, 8.676], [9.99, 8.554, 10.125], [10.338, 2.475, 11.872], [6.322, 9.556, 6.19], [4.019, 7.942, 6.608], [8.679, 4.283, 8.463], [5.358, 5.766, 9.939], [9.952, 6.477, 11.819], [1.177, 5.092, 6.472], [6.14, 9.698, 7.808], [0.122, 8.522, 5.627], [9.479, 1.422, 12.744], [4.744, 5.787, 8.47], [5.435, 4.437, 5.854], [9.903, 0.354, 8.725], [5.961, 5.628, 11.441], [5.652, 0.36, 5.529], [0.051, 3.935, 6.25], [5.241, 4.302, 12.113], [9.838, 3.474, 7.645], [4.973, 3.128, 9.826], [8.956, 8.503, 7.663], [1.819, 0.531, 10.317], [2.896, 4.336, 15.016], [6.16, 2.355, 9.034], [4.578, 7.365, 8.044], [5.369, 8.294, 5.776], [9.338, 4.465, 5.296], [6.539, 8.509, 11.843], [8.583, 6.984, 5.385], [2.973, 9.179, 6.517], [0.003, 2.266, 10.269], [1.333, 9.26, 6.474], [5.412, 1.902, 7.691], [2.811, 3.939, 11.374], [9.041, 8.372, 6.042], [3.151, 9.869, 12.283], [1.845, 1.586, 6.373], [8.132, 8.325, 11.861], [5.596, 4.886, 7.417], [4.287, 3.242, 11.272], [5.794, 10.074, 9.357], [3.397, 1.702, 5.963], [0.186, 8.713, 12.742], [3.217, 5.222, 8.156], [0.969, 8.95, 8.031], [6.674, 5.241, 5.156], [6.525, 7.678, 23.418], [4.256, 0.638, 17.771], [10.481, 5.94, 23.791], [2.447, 8.736, 15.657], [6.993, 9.604, 14.736], [0.222, 4.375, 18.324], [2.423, 9.436, 23.838], [5.228, 9.427, 23.788], [2.741, 4.18, 22.014], [0.022, 4.191, 21.828], [9.544, 9.515, 20.195], [10.181, 5.581, 15.375], [2.424, 5.93, 23.832], [7.997, 0.681, 22.027], [6.523, 0.679, 23.414], [7.669, 9.432, 23.844], [8.67, 4.197, 19.242], [0.028, 0.683, 21.831], [10.34, 8.509, 15.983], [10.473, 2.443, 23.782], [2.747, 0.681, 22.023], [6.75, 9.735, 19.83], [5.278, 7.673, 21.829], [8.0, 7.686, 22.033], [8.027, 9.729, 18.35], [6.532, 0.992, 17.994], [8.31, 0.607, 14.633], [5.271, 4.177, 21.822], [2.417, 2.435, 23.833], [6.69, 4.289, 19.174], [5.196, 0.403, 19.717], [4.564, 3.357, 17.666], [2.784, 2.239, 17.604], [0.03, 7.697, 21.838], [1.97, 0.885, 16.273], [7.994, 4.187, 22.021], [3.862, 5.93, 22.305], [7.664, 2.432, 23.833], [9.112, 5.936, 22.317], [1.274, 4.184, 23.411], [4.487, 7.182, 16.014], [5.277, 0.674, 21.826], [4.014, 5.97, 20.178], [5.226, 5.923, 23.783], [10.285, 7.598, 19.692], [5.99, 5.885, 16.126], [3.133, 7.654, 19.484], [1.104, 9.629, 16.909], [5.222, 2.431, 23.78], [8.498, 4.108, 17.194], [1.415, 6.214, 19.329], [1.279, 7.686, 23.421], [1.274, 0.684, 23.416], [4.113, 7.609, 17.87], [3.863, 9.431, 22.31], [7.669, 5.928, 23.842], [9.107, 2.436, 22.308], [9.825, 0.232, 17.912], [10.479, 9.444, 23.802], [3.858, 2.431, 22.303], [4.32, 2.294, 20.158], [5.601, 0.898, 15.753], [3.861, 9.44, 20.155], [10.276, 3.874, 16.189], [9.23, 2.394, 20.041], [6.519, 4.18, 23.41], [10.485, 0.847, 19.716], [9.116, 9.436, 22.322], [2.748, 7.683, 22.026], [4.737, 4.161, 19.569], [1.375, 8.691, 18.768], [9.187, 5.91, 20.15], [0.96, 7.334, 14.302], [8.297, 6.901, 16.27], [5.49, 0.794, 17.096], [1.412, 4.871, 18.882], [1.311, 2.539, 12.578], [9.138, 1.513, 14.095], [3.595, 10.486, 14.385], [6.19, 3.54, 16.166], [2.069, 3.666, 12.493], [9.67, 3.934, 12.078], [2.516, 4.09, 18.859], [1.88, 3.624, 16.146], [3.049, 5.922, 15.378], [4.194, 3.424, 14.927], [6.134, 9.679, 12.868], [9.607, 2.573, 14.874], [8.899, 7.865, 18.344], [7.144, 9.054, 16.757], [7.911, 7.95, 14.446], [1.699, 1.376, 19.008]]}, "structure_after_r2SCAN": {"cell_angstrom": [10.5, 10.5, 29.0], "elements": "O Si O O O O O O Si Si O O O Si O O O Si O O Si O O O Si Si O Si Si Si Si O O O O O O Si Si O Si O Si O O O O O Si Si O O O Si O O O Si O O Si O Si O O Si Si O O O O O Hf O O O Hf O O O O O O O O O Hf O Hf O O O O O O O Hf O O O O O Hf O Hf O O O Hf O Hf Hf Hf O O O Hf O Hf Hf O O O Hf Hf O Hf O Hf O O Hf O O O Hf O Hf Hf Hf O Hf O O La La B B O B La La B O O O O O O O O O O O", "tags": "11000011000111110101000110110001100010001001010111000100100101010110100021211122221122221212212211122111121222221212111121122122212211111212211111111111111111111111", "positions_angstrom": [[2.092, 4.408, 13.491], [0.736, 1.21, 9.248], [7.84, 9.416, 5.624], [8.157, 5.403, 7.413], [1.144, 0.239, 5.87], [3.814, 4.537, 5.611], [6.071, 8.839, 10.271], [6.588, 0.939, 9.735], [5.002, 1.686, 6.146], [2.759, 5.348, 6.574], [5.724, 2.92, 5.4], [3.965, 1.652, 11.706], [4.174, 10.44, 9.635], [3.25, 0.298, 10.936], [7.474, 5.245, 11.535], [5.716, 7.035, 12.16], [7.448, 3.324, 8.921], [9.057, 5.187, 11.283], [1.737, 1.59, 7.992], [5.112, 8.576, 14.979], [8.158, 5.497, 5.785], [0.932, 2.723, 5.672], [3.029, 6.828, 5.992], [9.318, 5.061, 9.704], [9.63, 8.12, 11.636], [9.995, 9.21, 8.676], [10.002, 8.543, 10.12], [10.283, 2.452, 11.787], [6.322, 9.556, 6.19], [4.019, 7.942, 6.608], [8.679, 4.283, 8.463], [5.36, 5.744, 9.933], [9.863, 6.473, 11.836], [1.177, 5.092, 6.472], [6.14, 9.698, 7.808], [0.122, 8.522, 5.627], [9.399, 1.347, 12.562], [4.744, 5.787, 8.47], [5.435, 4.437, 5.854], [9.903, 0.354, 8.725], [5.907, 5.591, 11.449], [5.652, 0.36, 5.529], [0.051, 3.935, 6.25], [5.145, 4.288, 12.11], [9.838, 3.474, 7.645], [4.987, 3.111, 9.83], [8.956, 8.503, 7.663], [1.762, 0.541, 10.317], [2.876, 4.11, 14.919], [6.169, 2.342, 9.032], [4.578, 7.365, 8.044], [5.369, 8.294, 5.776], [9.338, 4.465, 5.296], [6.455, 8.482, 11.796], [8.583, 6.984, 5.385], [2.973, 9.179, 6.517], [-0.027, 2.325, 10.182], [1.333, 9.26, 6.474], [5.412, 1.902, 7.691], [2.752, 3.863, 11.27], [9.041, 8.372, 6.042], [3.166, 9.766, 12.149], [1.845, 1.586, 6.373], [8.052, 8.336, 11.718], [5.596, 4.886, 7.417], [4.244, 3.199, 11.243], [5.737, 10.088, 9.331], [3.397, 1.702, 5.963], [0.11, 8.687, 12.747], [3.217, 5.222, 8.156], [0.969, 8.95, 8.031], [6.674, 5.241, 5.156], [6.596, 7.255, 23.267], [4.317, 0.318, 17.629], [10.553, 5.516, 23.64], [2.529, 8.421, 15.523], [7.057, 9.412, 14.669], [0.24, 3.978, 18.176], [2.494, 9.012, 23.687], [5.299, 9.004, 23.636], [2.813, 3.757, 21.863], [0.094, 3.768, 21.677], [9.597, 9.111, 20.046], [10.204, 5.367, 15.255], [2.495, 5.507, 23.681], [8.069, 0.258, 21.876], [6.595, 0.255, 23.263], [7.741, 9.009, 23.693], [8.706, 3.81, 19.088], [0.1, 0.259, 21.68], [10.401, 8.249, 15.856], [10.545, 2.02, 23.631], [2.819, 0.257, 21.872], [6.781, 9.301, 19.714], [5.35, 7.249, 21.678], [8.072, 7.262, 21.882], [8.089, 9.35, 18.265], [6.595, 0.628, 17.933], [8.335, 0.428, 14.472], [5.342, 3.754, 21.67], [2.489, 2.011, 23.682], [6.734, 3.907, 19.061], [5.238, -0.017, 19.576], [4.616, 3.012, 17.516], [2.822, 1.901, 17.456], [0.102, 7.273, 21.687], [2.028, 0.58, 16.102], [8.066, 3.763, 21.87], [3.933, 5.506, 22.154], [7.736, 2.009, 23.682], [9.184, 5.512, 22.166], [1.345, 3.761, 23.26], [4.456, 6.994, 15.892], [5.348, 0.251, 21.675], [4.053, 5.553, 20.023], [5.298, 5.5, 23.632], [10.32, 7.192, 19.528], [5.965, 5.68, 15.906], [3.161, 7.248, 19.362], [1.188, 9.314, 16.786], [5.294, 2.007, 23.629], [8.49, 3.872, 17.028], [1.444, 5.804, 19.17], [1.351, 7.262, 23.27], [1.346, 0.261, 23.265], [4.189, 7.291, 17.784], [3.935, 9.008, 22.159], [7.741, 5.505, 23.691], [9.179, 2.012, 22.157], [9.87, -0.136, 17.794], [10.551, 9.02, 23.651], [3.93, 2.008, 22.152], [4.368, 1.887, 20.011], [5.696, 0.726, 15.677], [3.897, 9.033, 20.018], [10.289, 3.65, 16.048], [9.282, 1.994, 19.888], [6.591, 3.756, 23.258], [10.552, 0.462, 19.576], [9.188, 9.012, 22.171], [2.82, 7.26, 21.875], [4.798, 3.754, 19.439], [1.42, 8.286, 18.614], [9.242, 5.497, 20.007], [0.946, 7.127, 14.129], [8.27, 6.623, 16.075], [5.566, 0.539, 17.013], [1.434, 4.467, 18.739], [1.248, 2.47, 12.492], [9.12, 1.364, 13.93], [3.695, 10.277, 14.259], [6.186, 3.325, 15.951], [2.022, 3.581, 12.396], [9.638, 3.913, 12.065], [2.527, 3.671, 18.731], [1.88, 3.346, 16.016], [3.052, 5.663, 15.356], [4.153, 3.172, 14.754], [6.073, 9.63, 12.857], [9.601, 2.397, 14.717], [8.919, 7.462, 18.201], [7.223, 8.772, 16.629], [7.956, 7.778, 14.269], [1.756, 0.938, 18.82]]}, "run_times": ["melt and quench of 2 cells with the learned potential PET-MAD, 64 runs (164 atoms): 2,577 to 6,967 s each on 4 vCPUs (AMD EPYC, Intel Xeon).", "r²SCAN relaxation, 128 runs (164 atoms): 108 to 1,309 s each on 16 vCPUs (AMD EPYC, Intel Xeon).", "HSE06 single point, 4 runs (164 atoms): 462 to 639 s each on 16 vCPUs (AMD EPYC)."]}